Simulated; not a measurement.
{"formula": "MgMnAlS4", "space_group": "Imma", "property": "Bader charges", "method": {"name": "r²SCAN, with Bader's analysis of the density", "program": "our DFT code", "known_error": "In our tests on over 100 crystals, our DFT code's and VASP's mean charges of an element differed by 0.01 e in the median, and by about 0.3 e at most, in perchlorates, where our DFT code's match a calculation with all the electrons."}, "notes": ["Sites are numbered by element in the order of the structure's list, and are given only where an element's atoms differ by 0.05 e or more.", "A Bader charge is not an oxidation state: in a salt it's usually smaller, and in an alloy it also counts how the atoms share the space.", "Our own script averages the atoms' charges, and gives any maximum of the density on a bond between two like atoms of a non-metal or metalloid to those atoms.", "Electrons between the atoms, as in an electride, count as an atom's unless the density has a maximum there.", "The remaining notes are on the crystal's structure and ground state.", "Without a U, r²SCAN can turn an insulating sulfide or selenide with moments into a metal, as r²SCAN did GaV₄S₈ in our tests, though most such metals had no gap in HSE06 either.", "r²SCAN can give a metal moments that are too large, or that the real one lacks, and can choose the wrong order."], "structure": {"cell": {"a": 7.294, "b": 7.341, "c": 10.008}, "sites": [["Mg", "4e", 0, 0.25, 0.6261], ["Mn", "4a", 0, 0, 0], ["Al", "4c", 0.25, 0.25, 0.25], ["S", "8h", 0, 0.0277, 0.241], ["S", "8i", 0.2292, 0.25, 0.0119]], "relaxed_in": "r²SCAN", "starting_structure": "a calculated one from the Materials Project"}, "values": {"mean_charges_e": {"Mg": 1.67, "Mn": 1.37, "Al": 2.37, "S": -1.35}, "charges_of_unlike_sites_e": {"S1": -1.41, "S2": -1.3}, "mean_basin_volumes_Å3": {"Mg": 6.3, "Mn": 10.2, "Al": 4.7, "S": 28.2}}, "ground_state": {"method": "r²SCAN", "program": "our DFT code", "energy_above_hull_meV_per_atom": 42, "magnetic_order": "ferromagnetic"}, "run_times": {"this_property": ["Our DFT code, r²SCAN single point with Bader charges (14 atoms, 384 k-points, spin-polarised): 36 s on 16 vCPUs (AMD EPYC)."]}}